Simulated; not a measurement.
{"formula": "Sr3Nb2VO9", "space_group": "P-3m1", "property": "effective masses", "method": {"name": "r²SCAN+U without spin–orbit coupling or phonons, as the bare bands' conductivity masses, averaged over each edge's carriers at 300 K", "program": "The DFT code and BoltzTraP2 26.3.1", "known_error": "We have no test on magnets, whose masses depend strongly on the functional and the U."}, "notes": ["A carrier's mass is the harmonic mean over directions.", "The distance to the next band is the least at one k-point, among the states within 0.1 eV of the edge.", "The masses are averaged over magnetic domains.", "The moments are held in their order, which a real crystal may have lost at 300 K. Another order, even of nearly the same energy, can halve or double a heavy mass.", "These masses can depend strongly on the U, and with the same U two codes differed by a quarter in one of our tests. Real carriers in such a crystal may hop as small polarons, which are left out.", "The remaining notes are on the crystal's structure and ground state.", "In our tests on oxides, the gap in r²SCAN with a U missed measured ones by 0.5 eV on average, and was about as often too wide as too narrow.", "r²SCAN+U can choose the wrong magnetic order, or give one to a crystal that really has none."], "caution": "Some of these results are doubtful; see the notes after them.", "values": {"electron_mass_mₑ": 0.71, "electron_masses_by_direction_mₑ": {"in the ab plane": 0.7, "along c": 0.72}, "electron_density_of_states_mass_mₑ": 1.5, "effective_density_of_conduction_states_at_300_K_per_cm3": 4.7e+19, "distance_to_the_next_conduction_band_of_its_spin_eV": 0.19, "hole_mass_mₑ": 1.9, "hole_masses_by_direction_mₑ": {"in the ab plane": 1.3, "along c": 24}, "hole_density_of_states_mass_mₑ": 5.1, "effective_density_of_valence_states_at_300_K_per_cm3": 2.9e+20, "distance_to_the_next_valence_band_of_its_spin_eV": 0.09}, "structure": {"cell": {"a": 5.658, "c": 6.946}, "sites": [["Sr", "1a", 0, 0, 0], ["Sr", "2d", "1/3", "2/3", 0.3351], ["Nb", "2d", "1/3", "2/3", 0.8219], ["V", "1b", 0, 0, 0.5], ["O", "3e", 0.5, 0, 0], ["O", "6i", 0.1685, 0.8315, 0.6701]], "relaxed_in": "r²SCAN+U (U = 1 eV on V)", "starting_structure": "a calculated one from the Alexandria database"}, "ground_state": {"method": "r²SCAN+U", "program": "dft", "energy_above_hull_meV_per_atom": 0, "magnetic_order": "antiferromagnetic"}, "notes_on_the_results": {"notes": ["The gap of these bands, 0.53 eV, is well under HSE06's, 1.05, but HSE06 can overstate the gaps of such compounds, so either may be the nearer.", "The real crystal may be a metal, without these band edges.", "The magnetic cell is twice as large as the crystal's primitive cell. That folds the bands, so the next band can be the same one, brought from another wavevector.", "The remaining notes are on the crystal's structure and ground state.", "A non-collinear magnetic order, of which none was calculated, is likely to be lower."]}, "run_times": {"this_property": ["r²SCAN+U single point with band energies, 7 runs (30 atoms, 96 k-points, spin-polarised): from 24 s (bands at 1 k-point) to 2.2 min (bands at 320 k-points) on 16 vCPUs (AMD EPYC), summing to 9.0 min.", "BoltzTraP2, band interpolation and Boltzmann transport (30 atoms, 14 bands, 629 irreducible k-points): 21 s on 4 vCPUs (Intel Xeon).", "Together these used 2.4 vCPU-hours."]}}